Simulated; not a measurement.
{"formula": "GdSbO2Br2", "space_group": "P4mm", "property": "band gap", "method": {"name": "HSE06, without phonons or spin–orbit coupling, but for the values that name the coupling", "program": "dft", "known_error": "In our tests on 31 oxides and halides of Zn, Cd, Ga, In, Ge, Sn or Sb, HSE06's gap was nearly always narrower than the measured one, by 0.55 eV on average."}, "notes": ["Whether the gap is direct is judged in the zone of the magnetic cell, which is twice as large as the crystal's primitive cell and folds its bands.", "That is with the moments along c, and is only an estimate, since a magnet's band edges may be other states in the two methods.", "The remaining notes are on the crystal's structure and ground state.", "r²SCAN+rVV10 can choose the wrong magnetic order, or give one to a crystal that really has none."], "caution": "The crystal's structure or ground state is in some doubt; see the notes after the results.", "values": {"band_gap_eV": 2.45, "gap_type": "indirect", "least_direct_gap_eV": 3.19, "band_gap_with_spin_orbit_eV": 2.39}, "structure": {"cell": {"a": 3.846, "c": 7.946}, "sites": [["Gd", "1a", 0, 0, 0], ["Sb", "1b", 0.5, 0.5, 0.2985], ["O", "2c", 0.5, 0, 0.1556], ["Br", "1a", 0, 0, 0.5065], ["Br", "1b", 0.5, 0.5, 0.815]], "relaxed_in": "r²SCAN+rVV10", "starting_structure": "a calculated one, made by putting other elements into a structure from the Materials Project or the Crystallography Open Database and relaxing it with the learned potential PET-OMat"}, "ground_state": {"method": "r²SCAN+rVV10", "program": "dft", "energy_above_hull_meV_per_atom": 24, "band_gap_eV": 1.94, "band_gap_with_spin_orbit_eV": 1.88, "magnetic_order": "antiferromagnetic"}, "notes_on_the_results": {"notes": ["The gap with spin–orbit coupling is HSE06's, less the 0.06 eV that the coupling takes from the gap in r²SCAN+rVV10 on this structure.", "The remaining notes are on the crystal's structure and ground state.", "The crystal's relaxation moved far from the starting structure."]}, "run_times": {"this_property": ["HSE06 single point (12 atoms, 32 k-points, spin-polarised): 18 s on 16 vCPUs (Intel Xeon)."]}}